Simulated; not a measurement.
{"title": "an adsorbed RuO₃ taking Cl from the terrace, and leaving as RuO₃Cl, on Ru(0001) with 4 Cl on the cell's terrace", "sort": "a metal adatom's uptake of a ligand, and its desorption", "process": "chemical etching, by neutral molecules or atoms in a vacuum, with no ions, light or solvent", "equation": "*RuO₃ + *Cl → RuO₃Cl(g)", "notation": "A star marks an atom or group that is bound to the metal, and (g) one molecule in the gas. The adatom is written with every ligand that touches it, whether or not that also touches the terrace.", "surface": "Ru(0001), with one Ru adatom as *RuO₃, and 4 further Cl on the terrace in each cell (4.0 per nm²). A learned potential relaxed 240 arrangements, and DFT 3 of the lowest that have just those ligands on the adatom, a further Cl near it and a whole terrace. The lowest that kept those ligands and the terrace in DFT is used, and another form may be lower.", "series": [{"series": "A metal's adatom takes a ligand from the terrace and desorbs (the element that it takes: Cl; the atoms of that element that it already has: 0; its other ligands, which are O atoms: 3; the atoms of that element on the cell's terrace: 4)", "what_changes": "the metal and its face", "here": "Ru on Ru(0001)"}, {"series": "A metal's adatom takes a ligand from the terrace and desorbs (the metal and its face: Ru on Ru(0001); the atoms of that element that it already has: 0; its other ligands, which are O atoms: 3; the atoms of that element on the cell's terrace: 4)", "what_changes": "the element that it takes", "here": "Cl"}, {"series": "A metal's adatom takes a ligand from the terrace and desorbs (the metal and its face: Ru on Ru(0001); the element that it takes: Cl; the atoms of that element that it already has: 0; the atoms of that element on the cell's terrace: 4)", "what_changes": "its other ligands, which are O atoms", "here": 3}, {"series": "A metal's adatom takes a ligand from the terrace and desorbs (the metal and its face: Ru on Ru(0001); the element that it takes: Cl; the atoms of that element that it already has: 0; its other ligands, which are O atoms: 3)", "what_changes": "the atoms of that element on the cell's terrace", "here": 4}], "method": {"slab": "The slab was cut from the bulk crystal, with 4 atomic layers. The lowest 2 are held at the bulk's places. For this record DFT relaxed all but the 32 held atoms of the slab's 72 (Ru₆₅O₃Cl₄), in a periodic cell of 10.79 by 10.79 Å at 120° (1.01 nm²) that is 22.5 Å high.", "dft": "Plane-wave PAW DFT, with a cutoff of 540 eV (around which the plane waves fade out), a 3×3 mesh of k-points shifted from Γ by 0.5 and 0.5 of a step, Gaussian smearing of 0.2 eV and a dipole correction. Each gas is one molecule in a box, at the same cutoff. Structures were converged on r²SCAN+rVV10's own forces, to 0.03 eV/Å unless a doubt says otherwise, by our optimiser, in which a learned potential only chooses the next point. Each energy is then a single point with a search for lower electronic states, magnetic ones included. The values in rev-vdW-DF2 and RPBE are such single points on r²SCAN+rVV10's structures, and not those methods' own minima or saddles. RPBE has no dispersion term, so can put a state that dispersion binds, as it does a large adsorbed molecule, far too high.", "search": "Paths were searched with the potential PET-MAD (PET-MAD-S 1.6, learned from r²SCAN without spin), with D3(BJ) added. From 4 choices of reacting atoms it relaxed 385 poses with the bonds half made, tried to climb from 27 of them to saddles, and drove the bonds from 40 other starts, and found 42 paths, repeats included. The choices were of these sorts: with Cl pulled along the terrace; with Cl pulled off the terrace. 3 of the lowest paths were then tried in DFT. Each saddle has a negative curvature in DFT, and was followed down on both sides. A lower path, or another reaction altogether, may exist. Beside those counts, a second search from 51 new starts, with another learned potential, offered DFT two further paths. DFT's choice at that stage came from it. A further search with the first potential set a terrace's Cl down all around the group, and pulled it in from 8 places where it came to rest. DFT found no sound and clearly lower path from those. The path from those searches leaves out a move of over 1 Å on the terrace. So a learned potential tried 270 hops, turns and uptakes, in search of a whole route, with any minima that the terrace's symmetry or an exchange of like atoms relates taken as one. DFT sized 2 routes, by a few steps of relaxation at new minima, and across the proposed modes of new saddles. The record gives the best that DFT then followed, with each saddle converged and followed down on both sides. Not every saddle's vibrations were calculated, and at those without, only a few directions were tested for a second negative curvature.", "zero_point_terms": "They are harmonic, from the vibrations of 7 atoms at and around the reacting bonds, with all the others held.", "warnings": "The optimiser's points go through the program's interface for dynamics, which can warn of a trajectory's energy whenever the search jumps to an unrelated structure. A real change of electronic state at a given structure shows against its single point, and is then listed as a doubt."}, "known_errors": ["This sort of step hasn't been checked against measurements. In a related check of 14 measured bonds of H, O, Cl and I atoms to metals, r²SCAN+rVV10 overbound by a mean 12% (28% in the four with a halogen), where RPBE erred by 5%.", "In 25 such steps whose site and path were searched again, from other seeds and harder, the barrier moved by a mean 0.09 eV (16%). It fell by 0.1 to 0.2 eV in four, and rose by 0.1 to 0.5 eV in six. ", "Energies are electronic ones, extrapolated to no smearing, with no zero-point, thermal or entropy terms and no spin–orbit coupling. They hold for this slab and coverage, and the slab's size wasn't varied for this case.", "The adatom stands for one that a step edge, an ion or earlier etching has supplied, and the cost of making it isn't included. Real metals often etch through a thicker reacted layer, or as dimers and trimers, which weren't calculated."], "doubts": ["The leaving molecule has an open shell, for which semilocal DFT without spin–orbit coupling is less sure. That bears only on the energies to the gas.", "Some of these results are doubtful; see the notes after them."], "reacting_bonds": {"mechanism_searched": "The adatom binds one more Cl, which may also stay bound to the terrace. The path ends at the adsorbed RuO₃Cl, if that has a minimum, and the desorption is then given only as an energy.", "bonds_to_form": ["Ru65–Cl70"], "bonds_free_to_break_or_stay": ["Ru59–Cl70", "Ru64–Cl70"]}, "outcome": "Two saddles were found on the path. The step's largest rise is from the surface before the step to the products apart. At the path's end the new ligand is on 1 terrace atom.", "values": [{"quantity": "barrier", "definition": "The energy of saddle 2 less that of the surface before the step. It's the path's largest rise from a minimum to a later saddle.", "eV": {"r²SCAN+rVV10": 0.85, "rev-vdW-DF2": 0.81, "RPBE": 0.88}, "agreement": "The slab's 2 methods with dispersion span 0.04 eV, or 5% of r²SCAN+rVV10's value.", "zero_point_term_to_add_eV": {"r²SCAN+rVV10": -0.03}}, {"quantity": "reverse barrier", "definition": "The energy of saddle 2 less that of the path's end. It's the largest such rise on the way back from the path's end, from a minimum that has the new bond, and before any clearly lower one that lacks it.", "eV": {"r²SCAN+rVV10": 0.2, "rev-vdW-DF2": 0.19, "RPBE": 0.04}, "agreement": "The slab's 2 methods with dispersion span 0.01 eV, or 5% of r²SCAN+rVV10's value.", "zero_point_term_to_add_eV": {"r²SCAN+rVV10": -0.01}}, {"quantity": "largest rise", "definition": "Each method's own largest rise from one state to a later one, between the reactants and the products, among the states that it calculated. In r²SCAN+rVV10 it's from the surface before the step to the products apart.", "eV": {"r²SCAN+rVV10": 6.61, "rev-vdW-DF2": 5.92, "RPBE": 3.95}, "agreement": "The slab's 2 methods with dispersion span 0.69 eV, or 10% of r²SCAN+rVV10's value.", "zero_point_term_to_add_eV": {"r²SCAN+rVV10": -0.03}}, {"quantity": "reaction energy", "definition": "The energy of the products apart less that of the surface before the step. It's negative where the step releases energy. The surface after is the lowest of 3 relaxed forms.", "eV": {"r²SCAN+rVV10": 6.61, "rev-vdW-DF2": 5.92, "RPBE": 3.95}, "agreement": "The slab's 2 methods with dispersion agree on the sign, and span 0.69 eV, or 10% of r²SCAN+rVV10's value. RPBE, without dispersion, has the same sign as r²SCAN+rVV10.", "zero_point_term_to_add_eV": {"r²SCAN+rVV10": -0.03}}, {"quantity": "reaction energy before anything leaves", "definition": "The energy of the path's end less that of the surface before the step. The path's end may not be the adsorbed product's lowest form.", "eV": {"r²SCAN+rVV10": 0.65, "rev-vdW-DF2": 0.62, "RPBE": 0.84}, "agreement": "The slab's 2 methods with dispersion agree on the sign, and span 0.03 eV, or 5% of r²SCAN+rVV10's value. RPBE, without dispersion, has the same sign as r²SCAN+rVV10.", "zero_point_term_to_add_eV": {"r²SCAN+rVV10": -0.02}}, {"quantity": "desorption energy of what leaves", "definition": "The energy of the products apart less that of the path's end. It includes the surface's relaxation afterwards, and no barrier to it was searched for. The path's end may not be the adsorbed product's lowest form.", "eV": {"r²SCAN+rVV10": 5.95, "rev-vdW-DF2": 5.3, "RPBE": 3.11}, "agreement": "The slab's 2 methods with dispersion agree on the sign, and span 0.65 eV, or 11% of r²SCAN+rVV10's value. RPBE, without dispersion, has the same sign as r²SCAN+rVV10.", "zero_point_term_to_add_eV": {"r²SCAN+rVV10": -0.01}}], "rate_constants": {"about": "log₁₀ of rates in s⁻¹ over one saddle at one site, by harmonic transition-state theory. Each takes its method's energies, and r²SCAN+rVV10's quantum vibrations of the atoms that the zero-point terms cover, with those under 50 cm⁻¹ raised to that. The spread is that of the methods with dispersion. It isn't the whole error, since tunnelling, other paths, anharmonic motion and the other atoms' entropy are left out. None is given where a barrier is too low for the theory, or from a molecule that the method binds by under 3kT. They haven't been checked against measurements, and aren't rates of growth or etching.", "tables": [{"of": "From the surface before the step over saddle 2. The products lie above this saddle, so the whole step can be far slower.", "rates": [{"celsius": 25, "log10_per_second": {"r²SCAN+rVV10": -1.4, "rev-vdW-DF2": -0.6, "RPBE": -1.9}, "spread_in_decades": 0.8}, {"celsius": 250, "log10_per_second": {"r²SCAN+rVV10": 4.7, "rev-vdW-DF2": 5.2, "RPBE": 4.4}, "spread_in_decades": 0.5}, {"celsius": 600, "log10_per_second": {"r²SCAN+rVV10": 8.0, "rev-vdW-DF2": 8.2, "RPBE": 7.8}, "spread_in_decades": 0.2}]}, {"of": "Backwards from the path's end over saddle 2.", "rates": [{"celsius": 25, "log10_per_second": {"r²SCAN+rVV10": 9.5, "rev-vdW-DF2": 9.8, "RPBE": null}, "spread_in_decades": 0.3}, {"celsius": 250, "log10_per_second": {"r²SCAN+rVV10": 11.0, "rev-vdW-DF2": 11.2, "RPBE": null}, "spread_in_decades": 0.2}, {"celsius": 600, "log10_per_second": {"r²SCAN+rVV10": 11.8, "rev-vdW-DF2": 11.9, "RPBE": null}, "spread_in_decades": 0.1}]}]}, "notes": ["In the surface after the step the other adsorbed Cl atoms are in the lowest arrangement that was relaxed for this record, so the energies to the gas include their rearranging.", "A separate search found no form of the adsorbed product that lies more than 0.05 eV below the path's end in r²SCAN+rVV10.", "In rev-vdW-DF2 the atoms' moments differ much from r²SCAN+rVV10's in saddle 2.", "In RPBE the atoms' moments differ much from r²SCAN+rVV10's in saddle 2."], "states": {"about": "All of these are r²SCAN+rVV10's, unless a key names another method. An atom's number is its place in the cell, and a bonded neighbour is any atom within about 1.3 times the sum of the covalent radii, which at a saddle can be a mere contact. Energies count from the surface before the step, with any arriving gas far away. An imaginary wavenumber is from DFT's curvature along a direction that the optimiser's model gave, so its size is a lower limit. Atoms' moments are Hirshfeld's. Where a molecule has no bound empty level, its LUMO is a state of its box. A d band's centre is taken from 10 eV below the Fermi level to 5 eV above. The dipole is the whole cell's, and is positive where its positive end is on top.", "in_order": [{"state": "the surface before the step", "is": "a minimum", "energy_eV": 0.0, "lengths_Å": {"Ru65–Cl70": 4.33, "Ru59–Cl70": 2.43, "Ru64–Cl70": 2.44}, "bonded_neighbours_Å": {"Ru59": "Cl70 2.43, 9 Ru at 2.54 to 2.76", "Ru64": "Cl70 2.44, 9 Ru at 2.57 to 2.72", "Ru65": "O67 1.80, O66 1.80, O68 1.81, Ru54 2.54, Ru55 2.55, Ru50 2.57", "Cl70": "Ru59 2.43, Ru64 2.44"}, "bader_charges_e": {"Ru59": 0.14, "Ru64": 0.13, "Ru65": 1.31, "Cl70": -0.48}, "work_function_eV": 5.21, "d_band_centres_from_the_fermi_level_eV": {"Ru59": -1.77, "Ru64": -1.8, "Ru65": -2.48}, "dipole_e_Å": -0.06}, {"state": "the path's start", "is": "a minimum", "energy_eV": 0.0, "lengths_Å": {"Ru65–Cl70": 4.33, "Ru59–Cl70": 2.43, "Ru64–Cl70": 2.44}}, {"state": "saddle 1", "is": "a saddle", "energy_eV": 0.23, "lengths_Å": {"Ru65–Cl70": 4.28, "Ru59–Cl70": 2.43, "Ru64–Cl70": 2.43}, "angles_deg": {"Ru59–Cl70–Ru65": 61, "Ru64–Cl70–Ru65": 122}, "imaginary_wavenumber_per_cm": 87, "bonded_neighbours_Å": {"Ru59": "Cl70 2.43, 9 Ru at 2.54 to 2.75", "Ru64": "Cl70 2.43, 9 Ru at 2.57 to 2.73", "Ru65": "O67 1.80, O66 1.80, O68 1.81, Ru54 2.55, Ru55 2.55, Ru50 2.56", "Cl70": "Ru59 2.43, Ru64 2.43"}, "bader_charges_e": {"Ru59": 0.14, "Ru64": 0.13, "Ru65": 1.31, "Cl70": -0.48}, "work_function_eV": 5.24, "dipole_e_Å": -0.08, "other_bonds_since_the_reactants": "Ru51–Cl69 parted"}, {"state": "intermediate 1", "is": "a minimum", "energy_eV": 0.12, "lengths_Å": {"Ru65–Cl70": 4.3, "Ru59–Cl70": 2.44, "Ru64–Cl70": 2.43}, "other_bonds_since_the_reactants": "Ru58–Cl69 formed, and Ru51–Cl69 parted"}, {"state": "saddle 2", "is": "a saddle", "energy_eV": 0.85, "lengths_Å": {"Ru65–Cl70": 2.58, "Ru59–Cl70": 2.4, "Ru64–Cl70": 3.79}, "angles_deg": {"Ru59–Cl70–Ru65": 88, "Ru64–Cl70–Ru65": 129}, "imaginary_wavenumber_per_cm": 120, "bonded_neighbours_Å": {"Ru59": "Cl70 2.40, 9 Ru at 2.57 to 2.73", "Ru64": "9 Ru at 2.53 to 2.73", "Ru65": "O67 1.84, O68 1.89, O66 1.94, Ru55 2.50, Ru54 2.51, Ru50 2.67, Cl70 2.58", "Cl70": "Ru59 2.40, Ru65 2.58"}, "bader_charges_e": {"Ru59": 0.16, "Ru64": 0.01, "Ru65": 1.24, "Cl70": -0.51}, "moments_muB": {"cell": 0.7, "Ru59": 0.0, "Ru64": -0.02, "Ru65": 0.58, "Cl70": 0.0}, "work_function_eV": 5.35, "dipole_e_Å": -0.14, "other_bonds_since_the_reactants": "Ru58–Cl69 formed, and Ru51–Cl69 parted"}, {"state": "the path's end", "is": "a minimum", "energy_eV": 0.65, "lengths_Å": {"Ru65–Cl70": 2.47, "Ru59–Cl70": 2.47, "Ru64–Cl70": 4.17}, "bonded_neighbours_Å": {"Ru59": "Cl70 2.47, 9 Ru at 2.57 to 2.76", "Ru64": "9 Ru at 2.53 to 2.76", "Ru65": "O67 1.88, O66 2.03, O68 2.04, Cl70 2.47, Ru50 2.50, Ru55 2.52, Ru54 2.52", "Cl70": "Ru59 2.47, Ru65 2.47"}, "bader_charges_e": {"Ru59": 0.12, "Ru64": 0.0, "Ru65": 1.07, "Cl70": -0.51}, "moments_muB": {"cell": 0.53, "Ru59": -0.01, "Ru64": -0.01, "Ru65": 0.31, "Cl70": 0.01}, "work_function_eV": 5.25, "dipole_e_Å": -0.08, "other_bonds_since_the_reactants": "Ru49–O68, Ru51–O66 and Ru58–Cl69 formed, and Ru51–Cl69 parted"}, {"state": "the surface after the step", "is": "a minimum", "bonded_neighbours_Å": {"Ru59": "Cl69 2.46, 9 Ru at 2.56 to 2.74", "Ru64": "Cl69 2.48, 9 Ru at 2.58 to 2.72"}, "bader_charges_e": {"Ru59": 0.11, "Ru64": 0.09}, "work_function_eV": 4.97, "dipole_e_Å": 0.09}, {"state": "the leaving gas", "is": "a molecule of RuO₃Cl", "lengths_Å": {"Ru65–Cl70": 2.2}, "bonded_neighbours_Å": {"Ru65": "O66 1.68, O67 1.68, O68 1.71, Cl70 2.20", "Cl70": "Ru65 2.20"}, "bader_charges_e": {"Ru65": 2.12, "Cl70": -0.33}, "moments_muB": {"molecule": 1.0, "Ru65": 0.45, "O68": 0.43}, "homo_lumo_gap_eV": {"r²SCAN+rVV10": 0.74}}]}, "structures": {"about": "Positions in Å of the reacting groups and the atoms that hold them, with the vacuum along +z. The minima and saddles are r²SCAN+rVV10's. The slab is periodic in its plane, so two bonded atoms may be printed a cell apart.", "the path's start": "Ru49 1.33 0.75 12.28; Ru50 -0.08 3.04 12.39; Ru51 -1.38 5.45 12.27; Ru54 2.81 3.06 12.38; Ru55 1.34 5.57 12.40; Ru59 4.10 5.48 12.30; Ru64 5.40 7.76 12.31; Ru65 1.38 3.88 14.32; O66 1.31 5.68 14.40; O67 -0.13 2.91 14.39; O68 2.96 3.00 14.38; Cl70 4.75 6.60 14.36", "saddle 1": "Ru49 1.33 0.75 12.28; Ru50 -0.10 3.05 12.39; Ru51 -1.37 5.46 12.26; Ru54 2.80 3.05 12.39; Ru55 1.34 5.57 12.39; Ru59 4.09 5.48 12.29; Ru64 5.40 7.76 12.31; Ru65 1.36 3.89 14.32; O66 1.30 5.69 14.39; O67 -0.18 2.96 14.39; O68 2.93 3.00 14.39; Cl70 4.61 6.67 14.34", "saddle 2": "Ru49 1.33 0.74 12.29; Ru50 -0.06 3.07 12.38; Ru51 -1.33 5.47 12.28; Ru54 2.82 3.02 12.40; Ru55 1.30 5.57 12.34; Ru59 4.02 5.46 12.33; Ru64 5.42 7.79 12.29; Ru65 1.53 4.03 14.30; O66 0.61 5.73 14.15; O67 0.00 3.01 14.29; O68 2.81 2.65 14.29; Cl70 3.62 5.50 14.70", "the path's end": "Ru49 1.35 0.81 12.37; Ru50 -0.16 3.03 12.33; Ru51 -1.30 5.45 12.34; Ru54 2.75 3.07 12.37; Ru55 1.32 5.52 12.36; Ru59 4.00 5.44 12.33; Ru64 5.42 7.81 12.29; Ru65 1.24 3.84 14.24; O66 0.15 5.53 13.96; O67 -0.38 2.89 14.22; O68 2.16 2.03 13.95; Cl70 3.32 5.10 14.68"}, "notes_on_the_results": {"doubts": ["Another proposed path, which might be lower, came to nothing in DFT. It reacted in another way first.", "The single point of saddle 2 has a force of 0.26 eV/Å, where the run that made its structure had 0.02. That run had no spin, and the single point has moments."]}, "run_times": ["search for an adatom's site with the learned potential PET-MAD and D3(BJ), 2 runs (72 atoms): 460 to 1,052 s each on 16 vCPUs (AMD EPYC).", "r²SCAN+rVV10 relaxation, with the learned potential PET-MAD choosing the steps, 14 runs (67 to 72 atoms): 112 to 692 s each on 16 vCPUs (AMD EPYC, Intel Xeon, Intel Xeon 6975P-C).", "r²SCAN+rVV10 single point, with a search for lower electronic states, 22 runs (67 to 72 atoms): 537 to 2,514 s each on 16 vCPUs (AMD EPYC, AMD EPYC 9755, Intel Xeon, Intel Xeon 6975P-C, Intel Xeon Platinum 8488C).", "r²SCAN+rVV10 relaxations of a molecule in the DFT code, from several shapes and spins (5 atoms): 1,779 s on 8 vCPUs (Intel Xeon).", "starts for a second search with the learned potential PET-MAD and D3(BJ), 2 runs (72 atoms): 208 to 436 s each on 8 vCPUs (AMD EPYC).", "searches for saddles and their ends with a learned potential, and not DFT, 7 runs (72 atoms): 33 to 91 s each on one shared H100.", "single points on a second search's paths with the learned potential PET-MAD and D3(BJ), 2 runs (72 atoms): 46 to 58 s each on 4 vCPUs (AMD EPYC, Intel Xeon).", "search for the step's paths with the learned potential PET-MAD and D3(BJ), 2 runs (72 atoms): 568 to 2,005 s each on 16 vCPUs (AMD EPYC, Intel Xeon).", "r²SCAN+rVV10 search for saddles and their ends in the DFT code, with the learned potential PET-MAD choosing the steps, 3 runs (72 atoms): 3,671 to 11,124 s each on 16 vCPUs (AMD EPYC, AMD EPYC 9755, Intel Xeon).", "relaxations with the learned potential PET-MAD and D3(BJ) (67 atoms): 364 s on 8 vCPUs (AMD EPYC).", "r²SCAN+rVV10 relaxation of a molecule in the DFT code, with the learned potential PET-MAD choosing the steps, 2 runs (5 atoms): 66 to 281 s each on 8 vCPUs (AMD EPYC).", "r²SCAN+rVV10 single point of a molecule in the DFT code, with a search for lower electronic states, 2 runs (5 atoms): 41 to 53 s each on 8 vCPUs (AMD EPYC).", "rev-vdW-DF2 single point of a molecule in the DFT code, with a search for lower electronic states (5 atoms): 49 s on 8 vCPUs (AMD EPYC).", "RPBE single point of a molecule in the DFT code, with a search for lower electronic states (5 atoms): 30 s on 8 vCPUs (AMD EPYC).", "rev-vdW-DF2 single point, with a search for lower electronic states, 2 runs (72 atoms): 354 to 390 s each on 16 vCPUs (AMD EPYC, Intel Xeon).", "RPBE single point, with a search for lower electronic states, 2 runs (72 atoms): 244 to 356 s each on 16 vCPUs (AMD EPYC).", "rev-vdW-DF2 single points on 3 structures in the DFT code, with a search for lower electronic states, 3 runs (72 atoms): 719 to 1,682 s each on 16 vCPUs (AMD EPYC, AMD EPYC 9755, Intel Xeon).", "RPBE single points on 3 structures in the DFT code, with a search for lower electronic states, 3 runs (72 atoms): 676 to 1,391 s each on 16 vCPUs (AMD EPYC, AMD EPYC 9755).", "r²SCAN+rVV10 force constants by finite differences in the DFT code, 10 runs (67 to 72 atoms): 403 to 3,661 s each on 16 vCPUs (AMD EPYC, AMD EPYC 9755, Intel Xeon).", "r²SCAN+rVV10 force constants by finite differences in the DFT code (5 atoms): 326 s on 8 vCPUs (AMD EPYC).", "search for paths from an adatom's other sides with the learned potential PET-MAD and D3(BJ) (72 atoms): 1,233 s on 16 vCPUs (AMD EPYC).", "relaxations with a learned potential, and not DFT (72 atoms): 1 s on one shared H100.", "r²SCAN+rVV10 rough relaxation of a proposed saddle across its mode in the DFT code, with the learned potential PET-MAD choosing the steps, 3 runs (72 atoms): 157 to 229 s each on 16 vCPUs (AMD EPYC 9755).", "r²SCAN+rVV10 rough relaxation of a proposed minimum in the DFT code, with the learned potential PET-MAD choosing the steps (72 atoms): 119 s on 16 vCPUs (Intel Xeon 6975P-C)."]}